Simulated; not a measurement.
{"formula": "ScInSn", "space_group": "P2_1/c", "property": "band gap", "method": {"name": "HSE06, without phonons or spin–orbit coupling", "program": "dft", "known_error": "In our tests HSE06 closed several narrow gaps, of up to 0.3 eV, and an optical one of 0.75 eV. A zero can also be false where the real crystal has a lower symmetry."}, "structure": {"cell": {"a": 8.372, "b": 5.924, "c": 6.161, "beta": 110.59}, "sites": [["Sc", "4e", 0.1625, 0.1155, 0.1987], ["In", "4e", 0.4834, 0.2033, 0.6391], ["Sn", "4e", 0.1601, 0.6124, 0.1952]], "relaxed_in": "r²SCAN", "starting_structure": "a calculated one from the Alexandria database"}, "values": {"band_gap_eV": 0.0, "band_gap_with_spin_orbit_eV": null}, "ground_state": {"method": "r²SCAN", "program": "dft", "energy_above_hull_meV_per_atom": 54, "band_gap_eV": 0.0, "band_gap_with_spin_orbit_eV": 0.0, "magnetic_order": "none"}, "notes_on_the_results": {"notes": ["HSE06 with spin–orbit coupling wasn't run, since so plain a metal would have no gap with it either.", "The remaining notes are on the crystal's structure and ground state.", "Another structure of this formula, one from Alexandria in space group Cmcm, lies 43 meV per atom below the crystal."]}, "run_times": {"this_property": ["HSE06 single point with band energies (12 atoms, 80 k-points, bands at 9 k-points): 55 s on 16 vCPUs (Intel Xeon)."]}}